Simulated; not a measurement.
{"formula": "Cs2HgSn3Se8", "space_group": "P2_12_12_1", "property": "relaxed structure and ground state", "method": {"name": "revPBE", "program": "dft", "in_general": "The crystal is relaxed with density functional theory in a plane-wave PAW code, using revPBE, a GGA functional, with spin. DFT starts from a learned potential's guess (PET-MAD or PET-OMat) where that lies near the starting structure, and from the starting structure too where the guess goes far. A few collinear magnetic orders are tried wherever a moment survives, and the relaxation keeps the starting symmetry unless such an order lowers it. All this is at 0 K, for perfectly ordered crystals, without zero-point energy, spin–orbit coupling, a Hubbard U or long-range dispersion forces."}, "values": {"volume_Å3_per_atom": 43.59, "density_g_per_cm3": 3.96, "formation_energy_eV_per_atom": -0.597, "band_gap_eV": 1.42, "least_direct_gap_eV": 1.45, "magnetic_order": "none"}, "structure": {"cell": {"a": 8.358, "b": 15.017, "c": 19.449}, "sites": [["Cs", "4a", 0.227, 0.2299, 0.1642], ["Cs", "4a", 0.2503, 0.1209, 0.5512], ["Hg", "4a", 0.0188, 1.0126, 0.3476], ["Sn", "4a", 0.0215, 0.4698, 0.6533], ["Sn", "4a", 0.2308, 0.4501, 0.9854], ["Sn", "4a", 0.23, 0.4602, 0.3215], ["Se", "4a", -0.0069, 0.085, 0.9492], ["Se", "4a", -0.0074, 0.0802, 0.7417], ["Se", "4a", 0.023, 0.9037, 0.2332], ["Se", "4a", 0.0256, 0.8995, 0.4594], ["Se", "4a", 0.2326, 0.6282, 0.1543], ["Se", "4a", 0.2347, 0.6151, 0.9425], ["Se", "4a", 0.2274, 0.8723, 0.851], ["Se", "4a", 0.233, 0.6244, 0.3648]], "relaxed_in": "revPBE", "starting_structure": "a measured one from the Crystallography Open Database", "before_relaxation": {"space_group": "P2_12_12_1", "cell": {"a": 7.92, "b": 12.666, "c": 18.538}, "sites": [["Cs", "4a", 0.2402, 0.1832, 0.1584], ["Cs", "4a", 0.2488, 0.1242, 0.5498], ["Hg", "4a", 0.0189, 0.9973, 0.3472], ["Sn", "4a", 0.01, 0.4798, 0.6531], ["Sn", "4a", 0.2326, 0.4255, 0.9847], ["Sn", "4a", 0.2382, 0.4464, 0.3223], ["Se", "4a", 0.0059, 0.1164, 0.9496], ["Se", "4a", 0.0127, 0.1059, 0.7381], ["Se", "4a", 0.027, 0.8781, 0.2291], ["Se", "4a", 0.0354, 0.8682, 0.4592], ["Se", "4a", 0.2345, 0.6315, 0.1593], ["Se", "4a", 0.2362, 0.6218, 0.9526], ["Se", "4a", 0.2376, 0.8602, 0.8518], ["Se", "4a", 0.2431, 0.6429, 0.3557]]}}, "measured": ["The calculation began from the structure of COD 4001815 (Morris et al., Chemistry of Materials, 2013, doi:10.1021/cm401817r)."], "notes_on_the_results": {"notes": ["Relaxed Cs₂HgSn₃Se₈: space group P2_12_12_1, 56 atoms in the primitive cell, 43.59 Å³ per atom, 3.96 g/cm³", "Neighbours: Cs1 has 6 Se at 3.89 to 4.20 Å [2 more Se at 4.82 to 4.89 Å]. Cs2 has 9 Se at 3.90 to 4.49 Å. Hg has 4 Se (1 at 2.73, 1 at 2.74 and 2 at 2.76 Å) [HgSe₄ tetrahedron, angles 101 to 115°]. Sn1, Sn2 and Sn3 have 4 Se at 2.51 to 2.64 Å [SnSe₄ tetrahedron, angles 97 to 118°]. Se1 and Se2 have 2 Sn at 2.59 to 2.64 Å (101° apart) and 2 Cs at 4.05 to 4.33 Å. Se3, Se4 and Se7 have 1 Sn at 2.51 to 2.55 Å, 1 Hg at 2.74 to 2.76 Å (Sn–Se–Hg 97 to 106°) and 2 Cs at 3.89 to 4.21 Å. Se5 has 1 Sn at 2.53 Å, 1 Hg at 2.73 Å (Sn–Se–Hg 105°) and 1 Cs at 4.27 Å. Se6 has 2 Sn at 2.62 and 2.63 Å (83° apart) and 3 Cs (1 at 4.06, 1 at 4.31 and 1 at 4.49 Å). Se8 has 2 Sn at 2.61 and 2.62 Å (83° apart) and 1 Cs at 4.20 Å. The shortest Sn–Sn distance is 3.48 Å and Hg–Sn 3.97 Å.", "DFT ends in this structure from a learned potential's guess, which lay near the starting structure.", "Formation energy: −0.597 eV per atom, from bcc Cs (space group Im-3m), fcc Hg (space group Fm-3m; revPBE puts this form 1 meV per atom lower than α-Hg), grey Sn (space group Fd-3m) and trigonal Se (space group P3_121).", "Magnetism: no moments survive from a start with parallel spins.", "Band gap (revPBE): 1.42 eV, indirect, from the zone-boundary point k = (0.5, 0.5, 0) to Γ. The least direct gap is 1.45 eV, at Γ. Here k is in the reciprocal axes of the conventional cell."]}, "run_times": {"this_calculation": ["The learned potential PET-MAD, first guess at the structure, which DFT may not use (56 atoms): 12 s on 4 vCPUs (AMD EPYC).", "revPBE single point (56 atoms, 6 k-points, spin-polarised): 40 s on 16 vCPUs (AMD EPYC).", "revPBE relaxation, 3 runs (56 atoms): from 66 s (4 k-points, 7 steps) to 1.8 min (24 k-points, 2 steps) on 16 vCPUs (AMD EPYC), summing to 4.5 min.", "revPBE single point with band energies, 2 runs (56 atoms, 4 k-points): 2.8 min (bands at 27 k-points) and 6.5 min (bands at 69 k-points) on 16 vCPUs.", "Together these used 3.9 vCPU-hours."]}}